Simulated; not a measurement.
{"formula": "La3IO8", "space_group": "Cmcm", "property": "spin–orbit splittings at the band edges", "method": {"name": "r²SCAN with spin–orbit coupling", "program": "dft", "known_error": "In our tests on 11 semiconductors with no atom heavier than tellurium, r²SCAN's split-off energies were typically 5% under the measured ones (in Carrier and Wei, arXiv:cond-mat/0403409), while its gaps are usually too narrow, and its spin splittings have had only one test against measurement (Sakano et al., arXiv:1205.3005)."}, "notes": ["The bands, and so the gap, were made self-consistent with spin–orbit coupling, with no atom moved.", "The crystal has an inversion, which with time reversal keeps every level twofold, so no band's spins are split.", "The remaining notes are on the crystal's structure and ground state.", "The gap in r²SCAN is typically 20 to 30% too narrow, by our tests."], "values": {"r²SCAN_gap_without_the_coupling_eV": 3.19, "r²SCAN_gap_with_the_coupling_eV": 3.2, "valence_top_at": "Γ", "conduction_bottom_at": "Γ", "valence_spin_splitting_meV": 0, "valence_spin_splitting_coefficient_α_eV_Å": 0, "conduction_spin_splitting_meV": 0, "conduction_spin_splitting_coefficient_α_eV_Å": 0}, "structure": {"cell": {"a": 8.856, "b": 12.495, "c": 6.198}, "sites": [["La", "4c", 0, 0.1035, 0.25], ["La", "8g", 0.2197, 0.3906, 0.25], ["I", "4c", 0, 0.6853, 0.25], ["O", "4c", 0, 0.5364, 0.25], ["O", "4c", 0, 0.8365, 0.25], ["O", "8e", 0.1587, 0, 0], ["O", "8f", 0, 0.307, 0.0522], ["O", "8g", 0.2143, 0.6916, 0.25]], "relaxed_in": "r²SCAN", "starting_structure": "a guess, made by putting other elements into another crystal's structure, and relaxing or resizing it with learned potentials"}, "ground_state": {"method": "r²SCAN", "program": "dft", "energy_above_hull_meV_per_atom": 0, "magnetic_order": "none"}, "notes_on_the_results": {"notes": ["Without the coupling, neither edge is a threefold level that lies clear of the other bands, so no split-off energy is given."]}, "run_times": {"this_property": ["r²SCAN+SOC single point with band energies (24 atoms, 36 k-points, with a search for the band edges over many further k-points): 41 s on 16 vCPUs (Intel Xeon)."]}}